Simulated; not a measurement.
{"series": "Guests making the same hops into vacancies of amorphous WSi₂, in which only the guest changes", "guest": "Ga", "host": "amorphous WSi₂", "what": "One Ga atom on a site of W, hopping into a vacancy of that site's element beside it. A real glass needn't diffuse by vacancies, which can close up, above all when it's warm.", "method": "Plane-wave PAW DFT in our DFT code, in neutral cells at the host's own lattice, with a Gaussian smearing of 0.1 eV and no vibrational terms. r²SCAN relaxed the atoms to about 0.025 eV/Å, and ran climbing-image elastic bands to 0.06, at the one k-point (¼, ¼, ¼) and without the program's default test that a top has only one unstable direction. Its energies are single points with a search for lower electronic states, on a shifted 2×2×2 mesh, with a smooth cutoff centred on 510 eV, and are extrapolated to no smearing. PBEsol and RPBE have the same structures, scaled to the host's volume in that functional, with no relaxation or search of their own, so a very low barrier can come out negative. They start from r²SCAN's state, or for a foreign guest from V to Ni afresh, with a moment on it.", "search": "The learned potential PET-MAD-S 1.6 tried 24 random vacancies, each with up to three of its nearest like atoms. 23 stayed open at both ends of a hop with a barrier, and each took its easiest such hop. r²SCAN ran 12 of them for the host's own atom, and these are among those that it confirmed. So they aren't a fair sample of all its sites, and probably favour that atom over a guest. A guest starts from that atom's band. The potential also relaxed three bowed paths for it, and r²SCAN ran the lowest that went another way, if that was about as low. Other neighbours' hops, and the vacancy's way back round the guest, weren't tried.", "definitions": "The substitution energy is that of exchanging a host atom for the guest, with both elements as reservoirs. It and the binding count from any lower state to which the host relaxed once its atom was put back (host_settled_by_eV). A vacancy's formation energy is against its own element too. The binding is positive where the guest makes the vacancy cheaper to form. The barrier is the path's top over its start. The activation over the host's own atom is the guest's barrier, less that atom's on the same hop and less the binding. An element's reference is its crystal, relaxed in each functional: orthorhombic (α) Ga; body-centred cubic W. A rate is (kT/h) exp(−barrier/kT), with that prefactor assumed, for a guest that is already at the start. It ignores the hop back, and so is no rate of diffusion. Neighbours lie within 0.45 Å of the sum of the two covalent radii. Charges and volumes are Bader's, and are null where the program warned of unstable basins at or beside the guest, and for Be, whose charges proved erratic. Moments are Hirshfeld's, and in a host that is otherwise no magnet a small one on the cell alone may be an artefact. atoms_near lists those within 3.6 Å of the guest, by their x, y and z from it in Å. band is at the one k-point, and gives each image's distance of the guest from its start in Å, and its energy in eV. Of the other bands, an unfinished one was usually stopped as too high, so its top is no saddle, and one to no well ends under 0.05 eV below its top. band's_warnings are the program's own codes. estimated_change_at_a_relaxed_volume_eV comes from the pressures and the bulk modulus, and isn't included in any value.", "lab_check": "This sort of host hasn't been checked. In metallic glasses, changes between guests in the main method's mean activation over the host's own atom missed those in measured activation energies of diffusion by 105% of their size.", "known_errors": "Sites differ, and one guest's barriers in one host scatter by a median 60% of their mean. A missed path leaves a barrier too high. Twice as many bowed paths from another seed moved 48 barriers by a mean of 0.000 eV (0.0% of their mean size). Going from the one k-point to the mesh moved 1309 barriers of voids and vacancies by a mean of 0.05 eV (5% of their mean size), and a 3×3×3 mesh then moved 16 voids' barriers by a mean of 0.02 eV (1% of their mean size). VASP's r²SCAN, on the same structures, differed from 23 barriers by a mean of 0.005 eV (0.5% of their mean size). The test of a top's order left 13 voids' barriers unchanged, 12 of them in metallic glasses. Three more, in trial cells of nitrides, gave no comparison, as the repeat found a lower start. No larger cell was tried.", "the_host": {"cells": "3 periodic cells with no surface, chosen from four or five for a low energy and no strong Bragg peak, though so small a cell can be partly ordered or demixed. Learned potentials quenched them from the melt (NEP89, under 1 GPa, at about 2 and 10 K/ps). The learned PET-MAD-S 1.6 annealed each briefly and kept whichever of 580 or more local disturbances, swaps of unlike atoms among them, lowered it, and r²SCAN relaxed it to about zero stress. Such a glass can still settle further, and a deposited film can be more porous, less pure or crystalline.", "atoms_in_a_cell": {"Si": 72, "W": 36}, "in_r²SCAN_without_spin": {"density_g_cm3": 9.02, "one_cell's_rough_bulk_modulus_GPa": 180, "states_at_the_Fermi_level_per_eV_and_atom": 0.32, "mean_Bader_charges_e": {"Si": -0.1, "W": 0.2}}}, "over_the_hops": {"on_W_sites": {"substitution_energy_eV": {"count": 4, "mean": {"r²SCAN": 1.56, "PBEsol": 1.46, "RPBE": 1.45}, "r²SCAN's_range": [0.76, 2.28], "r²SCAN's_standard_error": 0.34, "methods'_agreement_beyond_0.05_eV": {"on_each_member's_sign": {"agree": 4, "disagree": 0}, "on_each_pair's_order": {"agree": 6, "disagree": 0}}}, "binding_to_the_vacancy_eV": {"count": 2, "mean": {"r²SCAN": 0.4, "PBEsol": 0.15, "RPBE": 0.23}, "r²SCAN's_range": [0.35, 0.44], "r²SCAN's_standard_error": 0.05, "methods'_agreement_beyond_0.05_eV": {"on_each_member's_sign": {"agree": 1, "disagree": 1}, "on_each_pair's_order": {"agree": 1, "disagree": 0}}}, "barrier_eV": {"count": 4, "mean": {"r²SCAN": 0.67, "PBEsol": 0.57, "RPBE": 0.58}, "r²SCAN's_range": [0.52, 0.85], "r²SCAN's_standard_error": 0.07, "methods'_agreement_beyond_0.05_eV": {"on_each_member's_sign": {"agree": 4, "disagree": 0}, "on_each_pair's_order": {"agree": 5, "disagree": 1}}}, "activation_over_the_host's_own_atom_eV": {"count": 2, "mean": {"r²SCAN": -1.5, "PBEsol": -1.52, "RPBE": -1.46}, "r²SCAN's_range": [-1.98, -1.01], "methods'_agreement_beyond_0.05_eV": {"on_each_member's_sign": {"agree": 2, "disagree": 0}, "on_each_pair's_order": {"agree": 1, "disagree": 0}}}}}, "hops": [{"hop": 1, "cell": 1, "between_sites_of": "W", "no_binding": "Beside the vacancy the guest led to an arrangement that is lower for the host's own atom too, and that gain would count as binding.", "barrier_eV": {"r²SCAN": 0.63, "PBEsol": 0.57, "RPBE": 0.67}, "end_over_start_eV": {"r²SCAN": -0.23, "PBEsol": -0.34, "RPBE": -0.16}, "substitution_energy_eV": {"r²SCAN": 2.28, "PBEsol": 2.28, "RPBE": 2.15}, "barrier_of_the_host's_own_atom_eV": {"r²SCAN": 3.1, "PBEsol": 2.87, "RPBE": 2.85}, "vacancy's_formation_energy_with_no_guest_eV": {"PBEsol": 0.67, "RPBE": 0.39}, "log10_of_the_hop's_rate_per_s": {"100 °C": {"r²SCAN": 4.4, "PBEsol": 5.1, "RPBE": 3.8, "spread": 1.3}, "400 °C": {"r²SCAN": 8.4, "PBEsol": 8.9, "RPBE": 8.1, "spread": 0.8}}, "in_r²SCAN": {"with_no_vacancy": {"distance_from_the_site_Å": 0.4, "neighbours": {"Si": {"count": 6, "shortest_Å": 2.44, "mean_Å": 2.56}, "W": {"count": 1, "shortest_Å": 2.84, "mean_Å": 2.84}}, "charge_e": 0.14, "volume_Å³": 13.9, "moment_μB": 0.0}, "at_the_start": {"neighbours": {"Si": {"count": 6, "shortest_Å": 2.41, "mean_Å": 2.59}}, "charge_e": 0.2, "volume_Å³": 15.0, "moment_μB": 0.0, "atoms_near": "Si 2.07 0.66 1.05; Si -1.53 1.30 1.42; Si 0.67 1.85 -1.60; Si 0.89 -2.39 0.80; Si -1.64 -1.47 1.63; Si -0.52 0.05 -2.70; Si -2.55 0.26 -1.13; Si -0.76 -2.51 -1.22; Si 2.55 0.39 -1.87; Si 1.40 3.04 1.12"}, "at_the_top": {"neighbours": {"Si": {"count": 6, "shortest_Å": 2.43, "mean_Å": 2.51}}, "charge_e": 0.17, "volume_Å³": 14.4, "moment_μB": 0.0, "atoms_near": "Si -0.86 -1.82 -1.36; Si -1.29 1.89 0.84; Si 1.97 1.01 1.06; Si 0.94 -1.26 1.91; Si 0.50 2.05 -1.43; Si -1.76 -1.04 1.74; Si -0.82 0.35 -2.74; Si 2.39 0.66 -1.71; Si -2.77 0.66 -1.14"}, "moving_most_across_the_top": "Si, 2.4 Å from the guest", "at_the_end": {"neighbours": {"Si": {"count": 5, "shortest_Å": 2.41, "mean_Å": 2.61}, "W": {"count": 1, "shortest_Å": 2.66, "mean_Å": 2.66}}, "charge_e": 0.19, "volume_Å³": 14.9, "moment_μB": 0.0}, "jump_Å": 2.41, "neighbours_left_behind": 5, "other_atoms_that_moved_over_1_Å": ["Si 1.8", "Si 1.6", "Si 1.2", "Si 1.1", "W 1.1", "Si 1.1"], "band": [[0.0, 0.0], [0.0, 0.12], [0.1, 0.15], [0.3, 0.25], [0.4, 0.66], [0.4, 0.33], [0.9, 0.28], [2.2, 0.19], [2.5, 0.08], [2.4, 0.26], [2.4, -0.1]], "moved_with_spin": false, "rise_in_the_cell's_pressure_from_start_to_top_GPa": -0.27, "estimated_change_at_a_relaxed_volume_eV": {"barrier": 0.01}}}, {"hop": 2, "cell": 1, "between_sites_of": "W", "barrier_eV": {"r²SCAN": 0.7, "RPBE": 0.45}, "end_over_start_eV": {"r²SCAN": 0.04, "PBEsol": -0.24, "RPBE": -0.13}, "substitution_energy_eV": {"r²SCAN": 1.28, "PBEsol": 1.08, "RPBE": 1.14}, "binding_to_the_vacancy_eV": {"r²SCAN": 0.35, "PBEsol": -0.06, "RPBE": 0.07}, "activation_over_the_host's_own_atom_eV": {"r²SCAN": -1.98, "PBEsol": -1.89, "RPBE": -1.84}, "barrier_of_the_host's_own_atom_eV": {"r²SCAN": 2.32, "PBEsol": 2.43, "RPBE": 2.23}, "vacancy's_formation_energy_with_no_guest_eV": {"r²SCAN": 2.34, "PBEsol": 2.19, "RPBE": 1.98}, "log10_of_the_hop's_rate_per_s": {"100 °C": {"r²SCAN": 3.5, "PBEsol": 6.4, "RPBE": 6.7, "spread": 3.2}, "400 °C": {"r²SCAN": 7.9, "PBEsol": 9.5, "RPBE": 9.7, "spread": 1.8}}, "in_r²SCAN": {"with_no_vacancy": {"distance_from_the_site_Å": 0.1, "neighbours": {"Si": {"count": 5, "shortest_Å": 2.54, "mean_Å": 2.62}, "W": {"count": 5, "shortest_Å": 2.64, "mean_Å": 2.82}}, "charge_e": 0.26, "volume_Å³": 12.2, "moment_μB": 0.0}, "at_the_start": {"neighbours": {"Si": {"count": 3, "shortest_Å": 2.53, "mean_Å": 2.57}, "W": {"count": 4, "shortest_Å": 2.66, "mean_Å": 2.91}}, "charge_e": 0.25, "volume_Å³": 13.8, "moment_μB": 0.0, "atoms_near": "Si -0.72 1.96 -1.43; Si -0.31 -1.57 2.03; Si -1.53 -1.15 -1.74; W 2.07 -1.33 1.02; W 0.89 1.05 2.37; Si 1.76 1.30 -1.74; Si -1.16 2.36 1.14; Si 1.84 -1.77 -1.38; Si 1.32 2.57 0.25; W -2.84 0.97 -0.45; Si -2.74 -1.28 0.60; W -2.07 0.29 2.42; Si -0.30 0.10 -3.57"}, "at_the_top": {"neighbours": {"Si": {"count": 4, "shortest_Å": 2.31, "mean_Å": 2.52}, "W": {"count": 2, "shortest_Å": 2.52, "mean_Å": 2.9}}, "charge_e": 0.16, "volume_Å³": 15.8, "moment_μB": 0.0, "atoms_near": "Si -1.50 0.40 -1.72; Si -0.19 -0.66 2.33; W 2.14 -0.56 1.21; Si 1.98 -1.01 -1.27; Si -2.64 -0.33 0.78; Si -0.69 2.77 -1.15; Si 1.84 2.05 -1.52; W 0.99 1.80 2.54; Si 0.55 -1.56 -3.00; W -2.89 1.97 -0.21; Si -1.06 3.13 1.34; W -2.00 1.17 2.73"}, "moving_most_across_the_top": "the guest", "at_the_end": {"neighbours": {"Si": {"count": 6, "shortest_Å": 2.53, "mean_Å": 2.62}, "W": {"count": 1, "shortest_Å": 2.85, "mean_Å": 2.85}}, "charge_e": 0.23, "volume_Å³": 14.3, "moment_μB": 0.0}, "jump_Å": 2.73, "neighbours_left_behind": 5, "other_atoms_that_moved_over_1_Å": ["Si 1.1"], "band": [[0.0, 0.0], [0.1, 0.09], [0.2, 0.18], [0.4, 0.37], [0.8], [1.3, 0.44], [1.9, 0.2], [2.4, 0.04], [2.5, 0.02], [2.6, 0.03], [2.7, -0.1]], "other_bands'_tops_eV": ["0.54"], "moved_with_spin": false, "rise_in_the_cell's_pressure_from_start_to_top_GPa": 0.0, "estimated_change_at_a_relaxed_volume_eV": {"barrier": 0.0}}}, {"hop": 3, "cell": 2, "between_sites_of": "W", "doubts": ["Some of these results are doubtful; see the notes after them."], "barrier_eV": {"r²SCAN": 0.85, "PBEsol": 0.8, "RPBE": 0.77}, "end_over_start_eV": {"r²SCAN": 0.77, "PBEsol": 0.7, "RPBE": 0.71}, "substitution_energy_eV": {"r²SCAN": 0.76, "PBEsol": 0.74, "RPBE": 0.78}, "binding_to_the_vacancy_eV": {"r²SCAN": 0.44, "PBEsol": 0.36, "RPBE": 0.39}, "activation_over_the_host's_own_atom_eV": {"r²SCAN": -1.01, "PBEsol": -1.16, "RPBE": -1.08}, "barrier_of_the_host's_own_atom_eV": {"r²SCAN": 1.42, "PBEsol": 1.6, "RPBE": 1.46}, "vacancy's_formation_energy_with_no_guest_eV": {"PBEsol": 1.51, "RPBE": 1.26}, "log10_of_the_hop's_rate_per_s": {"100 °C": {"r²SCAN": 1.4, "PBEsol": 2.1, "RPBE": 2.5, "spread": 1.1}, "400 °C": {"r²SCAN": 6.8, "PBEsol": 7.2, "RPBE": 7.4, "spread": 0.6}}, "in_r²SCAN": {"with_no_vacancy": {"distance_from_the_site_Å": 0.5, "neighbours": {"Si": {"count": 5, "shortest_Å": 2.51, "mean_Å": 2.54}, "W": {"count": 3, "shortest_Å": 2.65, "mean_Å": 2.76}}, "charge_e": 0.21, "volume_Å³": 13.5, "moment_μB": 0.0}, "at_the_start": {"neighbours": {"Si": {"count": 5, "shortest_Å": 2.46, "mean_Å": 2.57}, "W": {"count": 2, "shortest_Å": 2.67, "mean_Å": 2.85}}, "charge_e": 0.15, "volume_Å³": 15.9, "moment_μB": 0.0, "atoms_near": "Si 0.13 -0.49 -2.41; Si -0.43 -0.10 2.49; Si -1.00 2.38 0.23; Si -0.78 -2.45 0.33; W 1.09 1.89 1.53; Si -2.54 0.30 -0.84; Si 2.80 0.28 0.82; W -2.59 -0.84 1.33"}, "at_the_top": {"neighbours": {"Si": {"count": 4, "shortest_Å": 2.41, "mean_Å": 2.51}, "W": {"count": 1, "shortest_Å": 3.03, "mean_Å": 3.03}}, "charge_e": 0.25, "volume_Å³": 16.5, "moment_μB": 0.0, "atoms_near": "Si -0.26 1.91 -1.45; Si -1.58 -0.66 1.81; Si 2.42 -0.54 -0.32; Si -1.33 -2.28 -0.18; Si 0.78 -2.13 -1.68; Si 1.68 -2.01 1.50; W 1.38 0.40 -2.67; Si 2.44 1.90 -0.99; W -3.34 -0.56 -0.18; Si -1.05 -0.09 -3.22; Si 2.08 2.01 2.10; W -2.71 1.41 -1.86"}, "moving_most_across_the_top": "the guest", "at_the_end": {"neighbours": {"Si": {"count": 4, "shortest_Å": 2.44, "mean_Å": 2.56}, "W": {"count": 3, "shortest_Å": 2.89, "mean_Å": 2.91}}, "charge_e": 0.2, "volume_Å³": 16.1, "moment_μB": 0.0}, "jump_Å": 2.45, "neighbours_left_behind": 5, "other_atoms_that_moved_over_1_Å": ["Si 1.1"], "band": [[0.0, 0.0], [0.1, 0.11], [0.7, 0.49], [1.3, 0.77], [1.8, 0.66], [1.8, 0.74], [2.0, 0.85], [2.2, 0.88], [2.3, 0.84], [2.4, 0.82], [2.5, 0.82]], "band's_warnings": ["neb_end_point"], "other_bands'_tops_eV": ["0.88"], "moved_with_spin": false, "rise_in_the_cell's_pressure_from_start_to_top_GPa": -0.1, "estimated_change_at_a_relaxed_volume_eV": {"barrier": 0.0}}, "notes_on_the_results": {"doubts": ["At the start, a host atom lies over 1 Å from its place in the hop of the host's own atom.", "At the end, a host atom lies over 1 Å from its place in the hop of the host's own atom."]}}, {"hop": 4, "cell": 3, "between_sites_of": "W", "left_the_site": "With no vacancy beside it, the guest slid 1.5 Å off the site.", "no_binding": "The guest's places with and without the vacancy are 1.9 Å apart, so the difference between two sites would count as binding.", "doubts": ["At the start, the guest lies over 1 Å from its place in the hop of the host's own atom."], "barrier_eV": {"r²SCAN": 0.52, "PBEsol": 0.41, "RPBE": 0.4}, "end_over_start_eV": {"r²SCAN": 0.36, "PBEsol": 0.26, "RPBE": 0.34}, "substitution_energy_eV": {"r²SCAN": 1.91, "PBEsol": 1.73, "RPBE": 1.72}, "barrier_of_the_host's_own_atom_eV": {"r²SCAN": 2.56, "PBEsol": 2.48, "RPBE": 2.4}, "vacancy's_formation_energy_with_no_guest_eV": {"r²SCAN": 1.39, "PBEsol": 1.53, "RPBE": 1.28}, "log10_of_the_hop's_rate_per_s": {"100 °C": {"r²SCAN": 5.8, "PBEsol": 7.4, "RPBE": 7.4, "spread": 1.6}, "400 °C": {"r²SCAN": 9.2, "PBEsol": 10.1, "RPBE": 10.1, "spread": 0.9}}, "in_r²SCAN": {"with_no_vacancy": {"distance_from_the_site_Å": 1.5, "neighbours": {"Si": {"count": 2, "shortest_Å": 2.42, "mean_Å": 2.43}, "W": {"count": 3, "shortest_Å": 2.5, "mean_Å": 2.7}}, "charge_e": 0.16, "volume_Å³": 14.4, "moment_μB": 0.0}, "at_the_start": {"neighbours": {"Si": {"count": 4, "shortest_Å": 2.32, "mean_Å": 2.46}, "W": {"count": 2, "shortest_Å": 2.71, "mean_Å": 2.77}}, "charge_e": null, "moment_μB": 0.0, "atoms_near": "Si 0.58 -0.36 2.21; Si -2.09 -0.69 -1.07; Si -1.31 1.69 -1.25; Si 1.57 0.51 -2.00; W 0.93 2.52 -0.34; W 2.81 -0.04 0.16; Si 1.64 -2.27 0.52; Si 1.02 1.85 2.06; Si -2.69 -1.05 1.17; Si 0.86 -1.69 -2.64; Si -0.24 -3.37 -0.81"}, "at_the_top": {"neighbours": {"Si": {"count": 3, "shortest_Å": 2.42, "mean_Å": 2.45}, "W": {"count": 1, "shortest_Å": 2.73, "mean_Å": 2.73}}, "charge_e": 0.21, "volume_Å³": 14.9, "moment_μB": 0.0}, "moving_most_across_the_top": "the guest", "at_the_end": {"neighbours": {"Si": {"count": 6, "shortest_Å": 2.46, "mean_Å": 2.56}, "W": {"count": 2, "shortest_Å": 2.73, "mean_Å": 2.79}}, "charge_e": 0.24, "volume_Å³": 13.2, "moment_μB": 0.0}, "jump_Å": 2.3, "neighbours_left_behind": 3, "other_atoms_that_moved_over_1_Å": ["Si 1.1"], "band": [[0.0, 0.0], [0.1, 0.15], [0.2, 0.22], [0.2, 0.28], [0.4, 0.19], [0.5, 0.19], [0.8, 0.27], [1.6, 0.49], [2.0, 0.44], [2.3, 0.37], [2.3, 0.33]], "moved_with_spin": false, "rise_in_the_cell's_pressure_from_start_to_top_GPa": -0.09, "estimated_change_at_a_relaxed_volume_eV": {"barrier": 0.0}}}], "run_times": ["r²SCAN relaxations and elastic bands in our DFT code, for a hop into a vacancy, 4 runs (107 atoms): 31 to 55 s each on one H200.", "searches for lower electronic states, and single points in r²SCAN, PBEsol and RPBE, in our DFT code, 6 runs (107 to 108 atoms): 21 to 77 s each on one H200.", "a search for paths on the learned potential PET-MAD-S 1.6, 4 runs (107 atoms): 599 to 757 s each on 4 vCPUs (AMD EPYC).", "r²SCAN relaxations and elastic bands in our DFT code, for a hop into a vacancy, 4 runs (107 atoms): 42 to 70 s each on one H100.", "searches for lower electronic states, and single points in r²SCAN, PBEsol and RPBE, in our DFT code, 9 runs (107 to 108 atoms): 26 to 100 s each on one H100.", "r²SCAN relaxations in our DFT code, of a guest on the host's site, 4 runs (108 atoms): 102 to 180 s each on 8 vCPUs (AMD EPYC 9755).", "r²SCAN relaxation of an element's crystal in our DFT code, 2 runs (1 to 4 atoms): 9 to 23 s each on 8 vCPUs (AMD EPYC).", "PBEsol relaxation of an element's crystal in our DFT code, 2 runs (1 to 4 atoms): 7 to 18 s each on 8 vCPUs (AMD EPYC).", "RPBE relaxation of an element's crystal in our DFT code, 2 runs (1 to 4 atoms): 8 to 18 s each on 8 vCPUs (AMD EPYC)."]}